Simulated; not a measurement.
{"formula": "C10H10N4O2", "space_group": "C2/c", "property": "effective masses", "method": {"name": "r²SCAN+rVV10 without spin–orbit coupling or phonons, as the bare bands' conductivity masses, averaged over each edge's carriers at 300 K", "program": "The DFT code and BoltzTraP2 26.3.1"}, "notes": ["A carrier's mass is the harmonic mean over directions.", "The distance to the next band is the least at one k-point, among the states within 0.1 eV of the edge.", "A density-of-states mass gives the effective density of states at 300 K, and can lie under the conductivity mass where a band isn't parabolic.", "Values are capped at 50 mₑ. A heavier mass is only rough, and the interpolation's noise can make it far too light.", "Coordinates of k are in the reciprocal axes of the conventional cell.", "The remaining notes are on the crystal's structure and ground state.", "In a crystal of molecules, the gap in r²SCAN+rVV10 was typically 35 to 45% narrower than by G₀W₀ in our tests."], "caution": "The crystal's structure or ground state is in some doubt; see the notes after the results.", "values": {"electron_mass_mₑ": 7.7, "electron_masses_by_direction_mₑ": {"at 13° from [101]": 3.6, "at 5° from [10−1]": 17, "along b": 21}, "electron_density_of_states_mass_mₑ": 11, "effective_density_of_conduction_states_at_300_K_per_cm3": 9.4e+20, "conduction_bottom_at": "near k = (0.57, 0, 0.24)", "distance_to_the_next_conduction_band_eV": 0.0, "hole_mass_mₑ": 31, "hole_masses_by_direction_mₑ": {"at 6° from c": 13, "at 6° from the normal to the bc plane": "over 50", "along b": "over 50"}, "hole_density_of_states_mass_mₑ": 21, "effective_density_of_valence_states_at_300_K_per_cm3": 2.4e+21, "valence_top_at": "near k = (0.29, 0, −0.27)", "distance_to_the_next_valence_band_eV": 0.0}, "structure": {"cell": {"a": 11.029, "b": 9.47, "c": 9.722, "beta": 115.36}, "sites": [["C", "8f", 0.0245, 0.2466, 0.4482], ["C", "8f", 0.0568, 0.0237, 0.3249], ["C", "8f", 0.0849, 0.3242, 0.5958], ["C", "8f", 0.2004, 0.0625, 0.5661], ["C", "8f", 0.2239, 0.065, 0.0182], ["H", "8f", 0.0286, 0.4207, 0.5865], ["H", "8f", 0.0819, 0.2565, 0.6857], ["H", "8f", 0.1903, 0.3492, 0.6285], ["H", "8f", 0.2014, 0.3572, 0.919], ["H", "8f", 0.2478, 0.1157, 0.674], ["O", "8f", 0.0767, 0.2802, 0.161], ["N", "8f", 0.0928, 0.1209, 0.443], ["N", "8f", 0.1344, 0.0885, 0.8697]], "relaxed_in": "r²SCAN+rVV10", "starting_structure": "a measured one from the Crystallography Open Database"}, "ground_state": {"method": "r²SCAN+rVV10", "program": "dft", "energy_above_hull_meV_per_atom": 230, "magnetic_order": "none"}, "notes_on_the_results": {"notes": ["Holes, whose edge lies at a point near k = (0.29, 0, −0.27): 12.8 mₑ at 6° from c, 83 at 6° from the normal to the bc plane and 150 along b, with a harmonic mean of 31.1. Their density-of-states mass, with all bands and valleys, is 21.0 mₑ. At the edge's own wavevector, the next band lies 0.12 eV lower. Among the states within 0.1 eV of the edge, that vertical distance falls to zero.", "The remaining notes are on the crystal's structure and ground state.", "Its volume ends 11% smaller and its cell's a ends 8% shorter than in the measured structure from which it began. The calculation leaves out thermal and zero-point expansion."], "on_the_method": {"known_error": "We have no test on crystals of molecules or on bands as narrow as its electrons' and holes', whose masses depend strongly on the functional, and whose real carriers often hop as small polarons."}}, "run_times": {"this_property": ["r²SCAN+rVV10 single point with band energies, 7 runs (52 atoms, 30 k-points): from 6 s (bands at 2 k-points) to 37 s (bands at 320 k-points) on 16 vCPUs (AMD EPYC), summing to 2.5 min.", "BoltzTraP2, band interpolation and Boltzmann transport (52 atoms, 4 bands, 457 irreducible k-points): 18 s on 4 vCPUs (AMD EPYC).", "Together these used 40 vCPU-minutes."]}}